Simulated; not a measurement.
{"formula": "Sr5Sb3Br", "space_group": "P6_3/mcm", "property": "relaxed structure and formation energy", "method": {"name": "r²SCAN+rVV10", "program": "dft"}, "notes": ["A learned potential took the relaxation's first steps, and DFT finished it. No distortion of lower symmetry was looked for, except any that an order of spins or orbitals brings, so the crystal may be unstable against one.", "The values with spin–orbit coupling rest on a further run, with no atom moved. All the others leave it out.", "The hull is built from a list of measured and predicted phases of these elements, in the same method. Most of those were relaxed by a learned potential and then loosely by DFT, which in a few left the potential's cell as it was.", "A label such as Sr1 counts that element's sites, in the structure's order.", "Our list of phases has no other structure of this formula, so none was compared.", "Without spin–orbit coupling, a narrow gap in r²SCAN+rVV10 of a compound of Sb, Te, Hg or Tl can be too wide as well as too narrow."], "caution": "Some of these results are doubtful; see the notes after them.", "structure": {"cell": {"a": 9.616, "c": 7.499}, "sites": [["Sr", "4d", "1/3", "2/3", 0], ["Sr", "6g", 0.2623, 0, 0.25], ["Sb", "6g", 0.6094, 0, 0.25], ["Br", "2b", 0, 0, 0]], "relaxed_in": "r²SCAN+rVV10", "before_relaxation": {"source": "a guess, made by putting other elements into another crystal's structure, and relaxing or resizing it with learned potentials", "space_group": "P6_3/mcm", "cell": {"a": 9.64, "c": 7.565}, "sites": [["Sr", "4d", "1/3", "2/3", 0], ["Sr", "6g", 0.2631, 0, 0.25], ["Sb", "6g", 0.6103, 0, 0.25], ["Br", "2b", 0, 0, 0]]}}, "values": {"formation_energy_eV_per_atom": -1.519, "energy_above_hull_meV_per_atom": 0, "cohesive_energy_eV_per_atom": 3.7, "band_gap_eV": 0.55, "gap_is_direct": true, "least_direct_gap_eV": 0.55, "density_g_per_cm3": 4.88, "volume_Å3_per_atom": 33.36, "magnetic_order": "none", "formation_energy_with_spin_orbit_eV_per_atom": -1.518, "band_gap_with_spin_orbit_eV": 0.51, "least_direct_gap_with_spin_orbit_eV": 0.51, "dimensions_of_bonding": 3, "is_polar": false, "nearest_neighbours_Å": {"Sr–Br": 3.14, "Sr–Sb": 3.32}, "neighbours": {"Sr1": "6 Sb at 3.51 Å and 8 Sr (2 at 3.75 and 6 at 4.06 Å)", "Sr2": "2 Br at 3.14 Å, 5 Sb (2 at 3.32, 1 at 3.34 and 2 at 3.95 Å) and 4 Sr at 4.06 Å", "Sb": "9 Sr (7 at 3.32 to 3.51 and 2 at 3.95 Å)", "Br": "6 Sr at 3.14 Å [BrSr₆ octahedron]"}, "lowest_mixture_of_other_formulas": [{"formula": "Sr8Sb5Br", "space_group": "I-4", "share_of_atoms": 0.778, "formation_energy_eV_per_atom": -1.418, "structure_is_from": "Alexandria"}, {"formula": "Sr2SbBr", "space_group": "I4_1/amd", "share_of_atoms": 0.222, "formation_energy_eV_per_atom": -1.733, "structure_is_from": "Alexandria"}], "energy_above_that_mixture_meV_per_atom": -31}, "notes_on_the_results": {"notes": ["With a gap as narrow as this crystal's, r²SCAN+rVV10 can put the wrong valley lowest, as it does in Ge.", "The formation energy is relative to fcc Sr (ferromagnetic in r²SCAN+rVV10, unlike the real metal; the moments lower that metal by about 8 meV per Sr atom), rhombohedral Sb and solid Br₂.", "The relaxed crystal is itself among the listed phases, one built by analogy with a form of La₅Sb₃Br.", "No moments survive from a start with parallel spins.", "The band gap is direct, at Γ."], "on_the_method": {"known_error": "On compounds with a large volume per atom in our tests, it missed measured formation enthalpies by 0.06 eV per atom and volumes by 1.7% on average. Its competing phases and elements may have used any of our builds. Put on one zero, their energies agreed within 0.13 meV per atom in nine of ten, but about one magnetic run in fifty ended in another state."}}, "run_times": {"relaxation_and_ground_state": ["The learned potential PET-MAD, first guess at the structure, which DFT may not use (18 atoms): 11 s on 4 vCPUs (AMD EPYC).", "r²SCAN+rVV10 single point, 3 runs (18 atoms): from 21 s (80 k-points) to 36 s (3×3×3 k-mesh, spin-polarised) on 4 vCPUs (Intel Xeon), summing to 79 s.", "r²SCAN+rVV10 relaxation (18 atoms, 36 k-points, 5 steps): 12 s on 16 vCPUs (Intel Xeon).", "r²SCAN+rVV10 single point with band energies, 2 runs (18 atoms, 80 k-points): 13 s (bands at 3 k-points) and 21 s (bands at 40 k-points) on 16 vCPUs (Intel Xeon).", "r²SCAN+rVV10+SOC single point with band energies (18 atoms, 36 k-points, bands at 6 k-points): 30 s on 16 vCPUs (Intel Xeon).", "Together these used 26 vCPU-minutes."]}}